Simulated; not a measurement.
{"formula": "C10H20CuN2O4", "space_group": "P1", "property": "Bader charges", "method": {"name": "r²SCAN+rVV10, with Bader's analysis of the density", "program": "our DFT code", "known_error": "In our tests on over 100 crystals, our DFT code's and VASP's mean charges of an element differed by 0.01 e in the median, and by about 0.3 e at most, in perchlorates, where our DFT code's match a calculation with all the electrons."}, "notes": ["Sites are numbered by element in the order of the structure's list, and are given only where an element's atoms differ by 0.05 e or more.", "A Bader charge is not an oxidation state: in a salt it's usually smaller, and in an alloy it also counts how the atoms share the space.", "Our own script averages the atoms' charges, and gives any maximum of the density on a bond between two like atoms of a non-metal or metalloid to those atoms.", "The remaining notes are on the crystal's structure and ground state.", "r²SCAN binds monovalent Cu in oxides too weakly against divalent Cu and the metal, by about 0.1 eV for each Cu atom in our test against measurement. So it makes Cu₂O unstable against CuO and Cu, though the real one is stable.", "Without a U, the gap in r²SCAN+rVV10 of a compound with moments on an open d shell can be several times too narrow.", "r²SCAN+rVV10 can choose the wrong magnetic order, or give one to a crystal that really has none."], "caution": "The crystal's structure or ground state is in some doubt; see the notes after the results.", "structure": {"cell": {"a": 4.801, "b": 5.146, "c": 11.941, "alpha": 80.03, "beta": 90.92, "gamma": 80.34}, "sites": [["N", "1a", -0.0048, 0.0004, -0.0007], ["N", "1a", 0.2357, 0.6142, 0.7972], ["H", "1a", 0.1073, 0.2383, 0.1771], ["H", "1a", 0.0728, 0.7657, 0.766], ["H", "1a", 0.1259, 0.8647, 0.5288], ["H", "1a", 0.1501, 0.8457, 0.0353], ["H", "1a", 0.2097, 0.8305, 0.3303], ["H", "1a", 0.2202, 0.0378, 0.6342], ["H", "1a", 0.2148, 0.4193, 0.6604], ["H", "1a", 0.273, 0.7435, 0.1957], ["H", "1a", 0.3753, 0.6989, 0.839], ["H", "1a", 0.4002, 0.0555, 0.5059], ["H", "1a", 0.4638, 0.486, 0.4749], ["H", "1a", 0.5886, 0.0776, 0.2996], ["H", "1a", 0.634, 0.4097, 0.25], ["H", "1a", 0.6936, 0.7373, 0.6641], ["H", "1a", 0.6368, 0.9708, 0.0994], ["H", "1a", 0.7365, 0.6772, 0.4622], ["H", "1a", 0.7902, 0.358, 0.5518], ["H", "1a", 0.862, 0.2069, 0.3606], ["H", "1a", 0.881, 0.9228, 0.9442], ["H", "1a", 0.9609, 0.6834, 0.2636], ["Cu", "1a", 0.1225, 0.3108, 0.9044], ["C", "1a", 0.1087, 0.8248, 0.2484], ["C", "1a", 0.3051, 0.9238, 0.5701], ["C", "1a", 0.3803, 0.4886, 0.7062], ["C", "1a", 0.5206, 0.6756, 0.6198], ["C", "1a", 0.5724, 0.2332, 0.7687], ["C", "1a", 0.6369, 0.5392, 0.5222], ["C", "1a", 0.6476, 0.3797, 0.0277], ["C", "1a", 0.747, 0.2073, 0.2809], ["C", "1a", 0.798, 0.0989, 0.0824], ["C", "1a", 0.9526, 0.1041, 0.1959], ["O", "1a", 0.4093, 0.4696, 0.0571], ["O", "1a", 0.4599, 0.1056, 0.8536], ["O", "1a", 0.7802, 0.5117, 0.951], ["O", "1a", 0.8144, 0.1571, 0.7397]], "relaxed_in": "r²SCAN+rVV10", "starting_structure": "a measured one from the Crystallography Open Database"}, "values": {"mean_charges_e": {"N": -1.13, "H": 0.1, "Cu": 1.15, "C": 0.41, "O": -1.25}, "charges_of_unlike_sites_e": {"H1": 0.05, "H2": 0.44, "H3": -0.01, "H4": 0.45, "H5": 0.0, "H6": 0.03, "H7": 0.05, "H8": 0.02, "H9": 0.45, "H10": 0.01, "H11": 0.0, "H12": 0.0, "H13": 0.02, "H14": 0.01, "H15": 0.04, "H16": 0.0, "H17": 0.04, "H18": 0.0, "H19": 0.45, "H20": 0.01, "C1": -0.03, "C2": -0.03, "C3": 0.31, "C4": 0.07, "C5": 1.71, "C6": -0.03, "C7": 1.7, "C8": -0.02, "C9": 0.33, "C10": 0.05, "O1": -1.28, "O2": -1.22, "O3": -1.22, "O4": -1.27}, "mean_basin_volumes_Å3": {"N": 11.7, "H": 5.8, "Cu": 10.4, "C": 7.5, "O": 14.7}}, "ground_state": {"method": "r²SCAN+rVV10", "program": "our DFT code", "energy_above_hull_meV_per_atom": 96, "magnetic_order": "ferromagnetic", "kind_of_order_is_decided_in_this_method": false}, "notes_on_the_results": {"notes": ["The remaining notes are on the crystal's structure and ground state.", "Its volume ends 6% smaller than in the measured structure from which it began. The calculation leaves out thermal and zero-point expansion.", "The magnetic order is undecided, since the lowest states are too close to rank with confidence.", "The gap depends on the order: in r²SCAN+rVV10 and on the same k-points, another state, with opposed spins and no net moment, has a gap that is 0.11 eV wider."]}, "run_times": {"this_property": ["Our DFT code, r²SCAN+rVV10 single point with Bader charges (37 atoms, 168 k-points, spin-polarised): 2.9 min on 16 vCPUs (Intel Xeon)."]}}